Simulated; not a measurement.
{"formula": "VRuAs", "space_group": "F-43m", "property": "relaxed structure and formation energy", "method": {"name": "r²SCAN", "program": "dft", "known_error": "On compounds other than oxides and halides in our tests, it missed measured formation enthalpies by 0.06 eV per atom and volumes by 1.6% on average. Its competing phases and elements may have used one too. Put on one zero, their energies agreed within 0.13 meV per atom in nine of ten, but about one magnetic run in fifty ended in another state."}, "notes": ["A learned potential took the relaxation's first steps, and DFT finished it. No distortion of lower symmetry was looked for, except any that an order of spins or orbitals brings, so the crystal may be unstable against one.", "The hull is built from a list of measured and predicted phases of these elements, in the same method. Most of those were relaxed by a learned potential and then loosely by DFT, which in a few left the potential's cell as it was.", "In our tests the cohesive energies of 22 transition metals missed by 0.4 eV per atom on average, and a compound carries its elements' errors in proportion.", "The formation energy is relative to bcc V, hcp Ru and black As (not its usual form)."], "caution": "Some of these results are doubtful; see the notes after them.", "structure": {"cell": {"a": 5.75}, "sites": [["V", "4a", 0, 0, 0], ["Ru", "4c", 0.25, 0.25, 0.25], ["As", "4b", 0.5, 0.5, 0.5]], "relaxed_in": "r²SCAN", "before_relaxation": {"source": "a calculated one from the Open Quantum Materials Database", "space_group": "F-43m", "cell": {"a": 5.77}, "sites": [["V", "4a", 0, 0, 0], ["Ru", "4c", 0.25, 0.25, 0.25], ["As", "4b", 0.5, 0.5, 0.5]]}}, "values": {"formation_energy_eV_per_atom": -0.464, "energy_above_hull_meV_per_atom": 0, "cohesive_energy_eV_per_atom": 5.08, "band_gap_eV": 0.44, "gap_is_direct": false, "least_direct_gap_eV": 1.36, "density_g_per_cm3": 7.93, "volume_Å3_per_atom": 15.84, "magnetic_order": "none", "dimensions_of_bonding": 3, "is_polar": false, "nearest_neighbours_Å": {"Ru–As": 2.49, "V–Ru": 2.49}, "neighbours": {"V": "4 Ru at 2.49 Å and 6 As at 2.87 Å", "Ru": "4 V at 2.49 Å and 4 As at 2.49 Å [RuAs₄ tetrahedron]", "As": "4 Ru at 2.49 Å and 6 V at 2.87 Å"}, "lowest_mixture_of_other_formulas": [{"formula": "V2Ru5As", "space_group": "Pbam", "share_of_atoms": 0.485, "formation_energy_eV_per_atom": -0.295, "structure_is_by_analogy": true}, {"formula": "VAs", "space_group": "Cmcm", "share_of_atoms": 0.424, "formation_energy_eV_per_atom": -0.658, "structure_is_from": "the Materials Project"}, {"formula": "RuAs2", "space_group": "Pnnm", "share_of_atoms": 0.091, "formation_energy_eV_per_atom": -0.451, "structure_is_from": "the Materials Project"}], "energy_above_that_mixture_meV_per_atom": -1}, "notes_on_the_results": {"notes": ["With a gap as narrow as this crystal's, r²SCAN can put the wrong valley lowest, as it does in Ge.", "Through its 6 As, V shares faces with 4 Ru, edges with 12 V, and corners with 6 V (V–As–V 180°) and 12 Ru. Through its 4 As, Ru shares faces with 4 V, and corners with 12 V and 12 Ru (Ru–As–Ru 109°).", "Learned potentials relaxed some other structures of this formula and put them higher, and DFT didn't calculate them, so one may still be lower. Of those with another symmetry than this one, the nearest is in space group P-62m, and is estimated to lie about 60 meV per atom higher.", "The relaxed crystal is itself among the listed phases, one from OQMD.", "No moments survive from a start with parallel spins.", "The band gap is indirect, from L to X. The least direct gap lies at a point near k = (0.76, 0.48, 0). Here k is in the reciprocal axes of the conventional cell.", "In r²SCAN, a gap as narrow as this crystal's is often half the real one, or less."]}, "run_times": {"relaxation_and_ground_state": ["The learned potential PET-OMat, first guess at the structure, which DFT may not use (3 atoms): 8 s on 4 vCPUs (Intel Xeon).", "r²SCAN single point, 3 runs (3 atoms): from 5 s (9×9×9 k-mesh) to 6 s (1,024 k-points) on 4 vCPUs (AMD EPYC), summing to 17 s.", "r²SCAN relaxation (3 atoms, 7×7×7 k-mesh, 5 steps): 7 s on 4 vCPUs (AMD EPYC).", "r²SCAN single point with band energies, 2 runs (3 atoms, 8×8×8 k-mesh): 5 s (bands at 29 k-points) and 6 s (bands at 98 k-points) on 4 vCPUs (AMD EPYC).", "Together these used 2.9 vCPU-minutes."]}}